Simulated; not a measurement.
{"title": "H* + H* → H₂(g), at neighbouring atoms of two dimers in one row (Ge–H and Ge–H) on H-covered Ge(001)-2×1, strained by −1.5% in its plane", "sort": "recombinative desorption", "process": "epitaxy on Ge from the vapour, or its doping, pretreatment or contamination", "equation": "H* + H* → H₂(g)", "surface": "H-covered Ge(001)-2×1, strained by −1.5% in its plane: rows of dimers, eight to a cell. Each dangling bond bears H. The site is neighbouring atoms of two dimers in one row (Ge and Ge), which each bear H. In the equation, * marks a group on the surface.", "series": [{"series": "recombinative desorption, as the strain changes (reaction: H* + H* → H₂(g); crystal: Ge; face: (001)-2×1; cover of the other sites: H; at neighbouring atoms of two dimers in one row (Ge–H and Ge–H))", "what_changes": "the strain", "here": "strained by −1.5% in its plane"}, {"series": "recombinative desorption, as the crystal changes (reaction: H* + H* → H₂(g); face: (001)-2×1; cover of the other sites: H; site: neighbouring atoms of two dimers in one row; strain: strained by −1.5% in its plane)", "what_changes": "the crystal", "here": "Ge, at neighbouring atoms of two dimers in one row (Ge–H and Ge–H)"}, {"series": "recombinative desorption, as the site changes (reaction: H* + H* → H₂(g); crystal: Ge; face: (001)-2×1; cover of the other sites: H; strain: strained by −1.5% in its plane)", "what_changes": "the site", "here": "at neighbouring atoms of two dimers in one row (Ge–H and Ge–H)"}, {"series": "recombinative desorption, as the cover of the other sites changes (reaction: H* + H* → H₂(g); crystal: Ge; face: (001)-2×1; strain: strained by −1.5% in its plane; at neighbouring atoms of two dimers in one row (Ge–H and Ge–H))", "what_changes": "the cover of the other sites", "here": "H"}, {"series": "recombinative desorption, as the reaction changes (crystal: Ge; face: (001)-2×1; cover of the other sites: H; site: neighbouring atoms of two dimers in one row; strain: strained by −1.5% in its plane)", "what_changes": "the reaction", "here": "H* + H* → H₂(g), at neighbouring atoms of two dimers in one row (Ge–H and Ge–H)"}], "method": {"slab": "The slab has 7 atomic layers, and was built, before its strain, at the bulk's r²SCAN+rVV10 lattice constants. Its lowest two layers are held, as is the underside's ending of H. The top's reconstruction and cover were chosen, and weren't tested against others. For this record DFT relaxed all but the 64 held atoms of the slab's 160 (Ge₁₁₂H₄₈), in a periodic cell of 15.76 by 15.76 Å at 90° (2.48 nm²) that is 25 Å high.", "dft": "Plane-wave PAW DFT in our DFT code, with a cutoff of 510 eV (around which the plane waves fade out), the single k-point (0.25, 0.25), Gaussian smearing of 0.02 eV and a dipole correction. Each gas is one molecule in a box, at the same cutoff. Structures were converged on r²SCAN+rVV10's own forces, to 0.03 eV/Å unless a doubt says otherwise, by our optimiser, in which a learned potential only chooses the next point. Each energy is then a single point with a search for lower electronic states, magnetic ones included. The values in HSE06-D3(BJ), rev-vdW-DF2 and RPBE are such single points on r²SCAN+rVV10's structures, and not those methods' own minima or saddles. RPBE has no dispersion term, so can put a state that dispersion binds, as it does a large adsorbed molecule, far too high.", "search": "Paths were searched with the potential PET-MAD (PET-MAD-S 1.6, learned from r²SCAN without spin), with D3(BJ) added. From 1 choice of reacting atoms it relaxed 95 poses with the bonds half made, tried to climb from 1 of them to saddles, and drove the bonds from 10 other starts, and found 11 paths, repeats included. One of the lowest paths was then tried in DFT. Each saddle has a negative curvature in DFT, and was followed down on both sides. A lower path, or another reaction altogether, may exist.", "clusters": "A value “on a cluster” is the slab's in HSE06-D3(BJ), plus the named method's less HSE06-D3(BJ)'s on H16Ge9, which is cut from each structure around the reacting atoms, with H on its 12 cut bonds. A gas is its own cluster. Those runs are our DFT code's, all-electron and scalar-relativistic, with the functionals in x2c-TZVPPall with added diffuse functions, and with no counterpoise correction. Whatever the cluster leaves out, such as most of a molecule's binding by dispersion, stays the hybrid's. As a test of the cut, the change from r²SCAN+rVV10 to HSE06-D3(BJ) in the reaction energy differs by 0.03 eV between cluster and slab, or 2% of that value.", "zero_point_terms": "They are harmonic, from the vibrations of 11 atoms at and around the reacting bonds, with all the others held. Each is for r²SCAN+rVV10's own states, and needn't suit a method whose value is between others."}, "known_errors": ["This sort of step missed our check against measurements. Against 6 measured barriers to the desorption of H₂ from Si, Ge and diamond, and of HCl and HBr from Ge, with zero-point terms added and the lowest of our mechanisms for each, r²SCAN+rVV10 was off by 0.33 eV on average (15% of their mean size), and too high in 4. On the same structures the error was 0.34 eV (15%) in HSE06-D3(BJ), 0.43 eV (19%) in rev-vdW-DF2, 0.49 eV (21%) in RPBE. Of 8 differences over 0.3 eV between those cases, r²SCAN+rVV10 had the right sign in 8, and was off by 0.63 eV (39%) on average. Most of the references rest on desorption peaks with an assumed prefactor, and are uncertain by about 15%. The largest misses, on diamond, are each for one mechanism. ", "In 94 random steps of this kind, a second search with two to four times the tries found a path more than 0.1 eV lower, or one with no barrier, in 6, where barriers averaged 1.0 eV. Six slower ones hadn't ended, and neither search can find a mechanism that wasn't among its routes.", "On our structures, mostly of non-metals, VASP's single points repeated 133 of r²SCAN+rVV10's barriers to 0.008 eV on average (1% of their mean size), and 159 reaction energies to 0.012 eV (1%). A finer k-mesh moved such values by under 0.01 eV on average (under 1%), and by 0.17 eV at most.", "Energies are electronic ones, extrapolated to no smearing, with no zero-point, thermal or entropy terms and no spin–orbit coupling. They hold for this slab and coverage, and the slab's size wasn't varied for this case."], "reacting_bonds": {"site_and_mechanism": "the two groups join and leave", "bonds_to_form": ["H159–H160"], "bonds_to_break": ["Ge11–H159", "Ge15–H160"]}, "outcome": "One saddle was found on the path.", "values": [{"quantity": "barrier", "definition": "The energy of the saddle less that of the surface before the step.", "eV": {"r²SCAN+rVV10": 1.65, "HSE06-D3(BJ)": 1.7, "rev-vdW-DF2": 1.26, "RPBE": 1.32, "ωB97M-V on a cluster": null}, "agreement": "The slab's 3 methods with dispersion span 0.44 eV, or 27% of r²SCAN+rVV10's value.", "zero_point_term_to_add_eV": {"r²SCAN+rVV10": -0.07}}, {"quantity": "reverse barrier", "definition": "The energy of the saddle less that of the path's end.", "eV": {"r²SCAN+rVV10": 0.03, "HSE06-D3(BJ)": 0.04, "rev-vdW-DF2": -0.05, "RPBE": 0.01, "ωB97M-V on a cluster": null}, "agreement": "The slab's 3 methods with dispersion disagree on the sign, and span 0.09 eV.", "zero_point_term_to_add_eV": {"r²SCAN+rVV10": 0.02}}, {"quantity": "largest rise", "definition": "Each method's own largest rise from one state to a later one, between the reactants and the products, among the states that it calculated. In r²SCAN+rVV10 it's from the surface before the step to the products apart.", "eV": {"r²SCAN+rVV10": 1.65, "HSE06-D3(BJ)": 1.7, "rev-vdW-DF2": 1.31, "RPBE": 1.32, "ωB97M-V on a cluster": 1.79}, "agreement": "The slab's 3 methods with dispersion span 0.39 eV, or 24% of r²SCAN+rVV10's value.", "zero_point_term_to_add_eV": {"r²SCAN+rVV10": -0.14}}, {"quantity": "reaction energy", "definition": "The energy of the products apart less that of the surface before the step. It's negative where the step releases energy. The surface after is the lowest of 3 relaxed forms.", "eV": {"r²SCAN+rVV10": 1.65, "HSE06-D3(BJ)": 1.67, "rev-vdW-DF2": 1.17, "RPBE": 1.08, "ωB97M-V on a cluster": 1.79}, "agreement": "The slab's 3 methods with dispersion agree on the sign, and span 0.50 eV, or 30% of r²SCAN+rVV10's value. RPBE, without dispersion, has the same sign as r²SCAN+rVV10.", "zero_point_term_to_add_eV": {"r²SCAN+rVV10": -0.14}}, {"quantity": "reaction energy before anything leaves", "definition": "The energy of the path's end less that of the surface before the step.", "eV": {"r²SCAN+rVV10": 1.62, "HSE06-D3(BJ)": 1.66, "rev-vdW-DF2": 1.31, "RPBE": 1.32, "ωB97M-V on a cluster": null}, "agreement": "The slab's 3 methods with dispersion agree on the sign, and span 0.35 eV, or 22% of r²SCAN+rVV10's value. RPBE, without dispersion, has the same sign as r²SCAN+rVV10.", "zero_point_term_to_add_eV": {"r²SCAN+rVV10": -0.09}}, {"quantity": "desorption energy of what leaves", "definition": "The energy of the products apart less that of the path's end. It includes the surface's relaxation afterwards, and no barrier to it was searched for.", "eV": {"r²SCAN+rVV10": 0.03, "HSE06-D3(BJ)": 0.02, "rev-vdW-DF2": -0.14, "RPBE": -0.24, "ωB97M-V on a cluster": null}, "agreement": "The slab's 3 methods with dispersion lie on both sides of zero, and span 0.17 eV.", "zero_point_term_to_add_eV": {"r²SCAN+rVV10": -0.05}}], "rate_constants": {"about": "log₁₀ of rates in s⁻¹ over one saddle at one site, by harmonic transition-state theory. Each takes its method's energies, and r²SCAN+rVV10's quantum vibrations of the atoms that the zero-point terms cover, with those under 50 cm⁻¹ raised to that. The spread is that of the methods with dispersion. It isn't the whole error, since tunnelling, other paths, anharmonic motion and the other atoms' entropy are left out. None is given where a barrier is too low for the theory, or from a molecule that the method binds by under 3kT. They haven't been checked against measurements, and aren't rates of growth or etching.", "tables": [{"of": "From the surface before the step over the saddle.", "rates": [{"celsius": 300, "log10_per_second": {"r²SCAN+rVV10": -0.1, "HSE06-D3(BJ)": -0.5, "rev-vdW-DF2": 3.3, "RPBE": 2.8}, "spread_in_decades": 3.8}, {"celsius": 400, "log10_per_second": {"r²SCAN+rVV10": 2.1, "HSE06-D3(BJ)": 1.7, "rev-vdW-DF2": 5.0, "RPBE": 4.5}, "spread_in_decades": 3.3}, {"celsius": 500, "log10_per_second": {"r²SCAN+rVV10": 3.7, "HSE06-D3(BJ)": 3.4, "rev-vdW-DF2": 6.2, "RPBE": 5.8}, "spread_in_decades": 2.8}]}]}, "notes": ["ωB97M-V on a cluster gave no energy for the saddle and the path's end. A closed shell or a doublet on the cluster can't stand for the slab's spin."], "states": {"about": "All of these are r²SCAN+rVV10's, unless a key names another method. An atom's number is its place in the cell, and a bonded neighbour is any atom within about 1.3 times the sum of the covalent radii, which at a saddle can be a mere contact. Energies count from the surface before the step, with any arriving gas far away. An imaginary wavenumber is from DFT's curvature along a direction that the optimiser's model gave, so its size is a lower limit. Stiff vibrations are the harmonic ones above 1300 cm⁻¹, of the atoms around the reacting bonds alone. Bader's charges are left out where their basins were doubtful, and on a slab with covalent bonds between like atoms, where their signs can mislead. Löwdin's are on another scale, and are too positive by the electrons that their orbitals miss, as their mean shows. Atoms' moments are Hirshfeld's. A slab's gap and edges are those of the whole thin slab at its k-points, surface states and underside included, so they aren't the material's own. Those points omit Γ, so they can overstate even the slab's gap, and serve only to compare states. Where a molecule has no bound empty level, its LUMO is a state of its box. The dipole is the whole cell's, and is positive where its positive end is on top.", "in_order": [{"state": "the surface before the step", "is": "a minimum", "energy_eV": 0.0, "lengths_Å": {"H159–H160": 3.94, "Ge11–H159": 1.54, "Ge15–H160": 1.54}, "stiff_vibrations_per_cm": [2051, 2053, 2056, 2061], "bonded_neighbours_Å": {"Ge11": "H159 1.54, Ge23 2.43, Ge27 2.43, Ge12 2.49", "Ge15": "H160 1.54, Ge27 2.43, Ge31 2.43, Ge16 2.49", "H159": "Ge11 1.54", "H160": "Ge15 1.54"}, "loewdin_charges_e": {"Ge11": 0.1, "Ge15": 0.1, "H159": -0.02, "H160": -0.02, "mean of all atoms": 0.03}, "gap_eV": {"r²SCAN+rVV10": 1.8, "HSE06-D3(BJ)": 2.19}, "band_edges_from_the_vacuum_eV": {"r²SCAN+rVV10": {"highest_filled": -5.04, "lowest_empty": -3.24}, "HSE06-D3(BJ)": {"highest_filled": -5.21, "lowest_empty": -3.02}}, "dipole_e_Å": 0.22}, {"state": "the path's start", "is": "a minimum", "energy_eV": 0.0, "lengths_Å": {"H159–H160": 3.94, "Ge11–H159": 1.54, "Ge15–H160": 1.54}}, {"state": "the saddle", "is": "a saddle", "energy_eV": 1.65, "lengths_Å": {"H159–H160": 0.79, "Ge11–H159": 2.34, "Ge15–H160": 2.37}, "angles_deg": {"Ge11–H159–H160": 131, "Ge15–H160–H159": 129}, "imaginary_wavenumber_per_cm": 201, "stiff_vibrations_per_cm": [2047, 2051, 3435], "bonded_neighbours_Å": {"Ge11": "Ge27 2.43, Ge23 2.46, Ge12 2.52", "Ge15": "Ge27 2.42, Ge31 2.46, Ge16 2.51", "H159": "H160 0.79", "H160": "H159 0.79"}, "loewdin_charges_e": {"Ge11": 0.0, "Ge15": 0.01, "H159": 0.02, "H160": 0.02, "mean of all atoms": 0.03}, "moments_muB": {"cell": 0.0, "Ge15": 0.21, "Ge11": -0.2}, "gap_eV": {"r²SCAN+rVV10": 0.92, "HSE06-D3(BJ)": 1.24}, "dipole_e_Å": 0.15}, {"state": "the path's end", "is": "a minimum", "energy_eV": 1.62, "lengths_Å": {"H159–H160": 0.75, "Ge11–H159": 2.93, "Ge15–H160": 2.93}, "stiff_vibrations_per_cm": [2049, 2052, 4271], "bonded_neighbours_Å": {"Ge11": "Ge27 2.44, Ge23 2.44, Ge12 2.51", "Ge15": "Ge27 2.44, Ge31 2.44, Ge16 2.51", "H159": "H160 0.75", "H160": "H159 0.75"}, "loewdin_charges_e": {"Ge11": 0.01, "Ge15": 0.01, "H159": 0.03, "H160": 0.03, "mean of all atoms": 0.03}, "moments_muB": {"cell": 0.0, "Ge15": 0.45, "Ge11": -0.45}, "gap_eV": {"r²SCAN+rVV10": 0.93, "HSE06-D3(BJ)": 1.25}, "dipole_e_Å": 0.17}, {"state": "the surface after the step", "is": "a minimum", "stiff_vibrations_per_cm": [2027, 2056], "bonded_neighbours_Å": {"Ge11": "Ge27 2.49, Ge23 2.51, Ge12 2.57", "Ge15": "Ge27 2.40, Ge31 2.41, Ge16 2.50"}, "loewdin_charges_e": {"Ge11": -0.1, "Ge15": 0.19, "mean of all atoms": 0.03}, "gap_eV": {"r²SCAN+rVV10": 0.87, "HSE06-D3(BJ)": 1.23}, "band_edges_from_the_vacuum_eV": {"r²SCAN+rVV10": {"highest_filled": -5.04, "lowest_empty": -4.16}, "HSE06-D3(BJ)": {"highest_filled": -5.18, "lowest_empty": -3.96}}, "dipole_e_Å": 0.15}, {"state": "the leaving gas", "is": "a molecule of H₂", "lengths_Å": {"H159–H160": 0.74}, "stiff_vibrations_per_cm": [4432], "bonded_neighbours_Å": {"H159": "H160 0.74", "H160": "H159 0.74"}, "loewdin_charges_e": {"H159": 0.04, "H160": 0.04, "mean of all atoms": 0.04}, "homo_lumo_gap_eV": {"r²SCAN+rVV10": 10.91, "HSE06-D3(BJ)": 11.48}}]}, "structures": {"about": "Positions in Å of the reacting groups and the atoms that hold them, with the vacuum along +z. The slab is periodic in its plane, so two bonded atoms may be printed a cell apart. The minima and saddles are r²SCAN+rVV10's.", "the path's start": "Ge11 8.61 7.88 15.44; Ge12 11.10 7.88 15.44; Ge15 8.61 11.82 15.44; Ge16 11.09 11.82 15.44; Ge23 7.99 5.91 14.16; Ge27 7.99 9.85 14.16; Ge31 7.99 13.79 14.16; H159 8.04 7.88 16.87; H160 8.04 11.82 16.87", "the saddle": "Ge11 8.58 7.93 15.48; Ge12 11.09 7.89 15.44; Ge15 8.59 11.77 15.45; Ge16 11.10 11.81 15.43; Ge23 7.97 5.92 14.19; Ge27 7.99 9.84 14.10; Ge31 7.97 13.78 14.19; H159 8.25 9.46 17.22; H160 8.25 10.25 17.23", "the path's end": "Ge11 8.59 7.87 15.46; Ge12 11.10 7.88 15.44; Ge15 8.59 11.83 15.46; Ge16 11.10 11.83 15.44; Ge23 7.98 5.91 14.15; Ge27 7.97 9.85 14.18; Ge31 7.98 13.79 14.15; H159 8.38 9.48 17.91; H160 8.38 10.23 17.91"}, "run_times": ["relaxations with the learned potential PET-MAD and D3(BJ) (160 atoms): 30 s on 8 vCPUs (AMD EPYC).", "search for the step's paths with the learned potential PET-MAD and D3(BJ) (160 atoms): 965 s on 16 vCPUs (AMD EPYC).", "r²SCAN+rVV10 relaxation in our DFT code, with the learned potential PET-MAD choosing the steps, 6 runs (158 to 160 atoms): 136 to 1,886 s each on 16 vCPUs (AMD EPYC, Intel Xeon, Intel Xeon Platinum 8488C).", "r²SCAN+rVV10 single point in our DFT code, with a search for lower electronic states, 9 runs (158 to 160 atoms): 302 to 3,340 s each on 16 vCPUs (AMD EPYC, Intel Xeon).", "r²SCAN+rVV10 search for saddles and their ends in our DFT code, with the learned potential PET-MAD choosing the steps (160 atoms): 14,533 s on 16 vCPUs (Intel Xeon).", "r²SCAN+rVV10 relaxation of a molecule in our DFT code, with the learned potential PET-MAD choosing the steps (2 atoms): 42 s on 8 vCPUs (Intel Xeon).", "r²SCAN+rVV10 single point of a molecule in our DFT code, with a search for lower electronic states (2 atoms): 50 s on 8 vCPUs (Intel Xeon).", "rev-vdW-DF2 single point of a molecule in our DFT code, with a search for lower electronic states (2 atoms): 12 s on 8 vCPUs (AMD EPYC).", "RPBE single point of a molecule in our DFT code, with a search for lower electronic states (2 atoms): 6 s on 8 vCPUs (AMD EPYC).", "HSE06-D3(BJ) single point of a molecule in our DFT code, with a search for lower electronic states (2 atoms): 16 s on 8 vCPUs (AMD EPYC).", "rev-vdW-DF2 single point in our DFT code, with a search for lower electronic states (160 atoms): 646 s on 16 vCPUs (Intel Xeon).", "RPBE single point in our DFT code, with a search for lower electronic states (160 atoms): 259 s on 16 vCPUs (Intel Xeon).", "HSE06-D3(BJ) single point in our DFT code, with a search for lower electronic states (160 atoms): 36 s on one H100.", "rev-vdW-DF2 single points on 3 structures in our DFT code, with a search for lower electronic states (160 atoms): 1,425 s on 16 vCPUs (AMD EPYC).", "RPBE single points on 3 structures in our DFT code, with a search for lower electronic states (160 atoms): 1,698 s on 16 vCPUs (Intel Xeon).", "HSE06-D3(BJ) single points on 3 structures in our DFT code, with a search for lower electronic states (160 atoms): 138 s on one H100.", "r²SCAN+rVV10 force constants by finite differences in our DFT code, 4 runs (158 to 160 atoms): 2,774 to 10,433 s each on 16 vCPUs (AMD EPYC, Intel Xeon).", "r²SCAN+rVV10 force constants by finite differences in our DFT code (2 atoms): 34 s on 8 vCPUs (AMD EPYC).", "single points of a molecule or a capped cluster in HSE06-D3(BJ), ωB97M-V, r²SCAN+rVV10, in a triple-zeta basis, in our DFT code, 3 runs (2 to 25 atoms): 5 to 59 s each on 8 vCPUs (AMD EPYC)."]}